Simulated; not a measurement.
{"formula": "C10H20I2N2O2Si2", "space_group": "P2_1/c", "property": "Bader charges", "method": {"name": "r²SCAN+rVV10, with Bader's analysis of the density", "program": "our DFT code", "known_error": "In our tests on over 100 crystals, our DFT code's and VASP's mean charges of an element differed by 0.01 e in the median, and by about 0.3 e at most, in perchlorates, where our DFT code's match a calculation with all the electrons."}, "notes": ["Sites are numbered by element in the order of the structure's list, and are given only where an element's atoms differ by 0.05 e or more.", "A Bader charge is not an oxidation state: in a salt it's usually smaller, and in an alloy it also counts how the atoms share the space.", "Our own script averages the atoms' charges, and gives any maximum of the density on a bond between two like atoms of a non-metal or metalloid to those atoms.", "The values leave out spin–orbit coupling.", "The remaining notes are on the crystal's structure and ground state.", "In a crystal of molecules, the gap in r²SCAN+rVV10 was typically 35 to 45% narrower than by G₀W₀ in our tests.", "With spin–orbit coupling a gap in r²SCAN+rVV10 is usually too narrow, so it needn't be nearer the real one than the gap without."], "structure": {"cell": {"a": 7.23, "b": 9.778, "c": 12.017, "beta": 103.15}, "sites": [["N", "4e", 0.0217, 0.1355, 0.0333], ["H", "4e", 0.0638, 0.7081, 0.8714], ["H", "4e", 0.0255, 0.1517, 0.5109], ["H", "4e", 0.1971, 0.6567, 0.6127], ["H", "4e", 0.2238, 0.2126, 0.3593], ["H", "4e", 0.269, 0.6098, 0.486], ["H", "4e", 0.4007, 0.1577, 0.8799], ["H", "4e", 0.4263, 0.7188, 0.9086], ["H", "4e", 0.4239, 0.0766, 0.5428], ["H", "4e", 0.4595, 0.1707, 0.352], ["H", "4e", 0.425, 0.5743, 0.8193], ["Si", "4e", 0.2949, 0.2186, 0.6762], ["C", "4e", 0.0459, 0.2256, 0.5809], ["C", "4e", 0.1606, 0.5934, 0.5354], ["C", "4e", 0.1657, 0.0531, 0.0687], ["C", "4e", 0.3496, 0.2496, 0.3326], ["C", "4e", 0.4852, 0.1396, 0.6169], ["O", "4e", 0.3173, 0.0998, 0.1335], ["I", "4e", 0.16, 0.5618, 0.2217]], "relaxed_in": "r²SCAN+rVV10", "starting_structure": "a measured one from the Crystallography Open Database"}, "values": {"mean_charges_e": {"N": -1.31, "H": 0.06, "Si": 2.88, "C": -0.04, "O": -1.34, "I": -0.65}, "charges_of_unlike_sites_e": {"H1": 0.08, "H2": 0.09, "H3": 0.13, "H4": 0.05, "H5": 0.11, "H6": 0.03, "H7": 0.03, "H8": 0.04, "H9": 0.05, "H10": 0.05, "C1": -0.39, "C2": 0.36, "C3": 1.47, "C4": -0.83, "C5": -0.82}, "mean_basin_volumes_Å3": {"N": 11.0, "H": 6.7, "Si": 4.8, "C": 10.5, "O": 16.2, "I": 51.1}}, "ground_state": {"method": "r²SCAN+rVV10", "program": "our DFT code", "energy_above_hull_meV_per_atom": 227, "magnetic_order": "none"}, "run_times": {"this_property": ["Our DFT code, r²SCAN+rVV10 single point with Bader charges (76 atoms, 54 k-points): 35 s on 16 vCPUs (AMD EPYC)."]}}